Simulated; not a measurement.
{"formula": "K3CeBi3S8", "space_group": "R-3m", "property": "electric field gradients and quadrupole couplings", "method": {"name": "r²SCAN+rVV10", "program": "dft", "known_error": "In our tests on 74 crystals, 83 quadrupole couplings of various elements lay typically 10% from the measured ones, and within 25% four times in five, though small ones can be far off."}, "notes": ["The gradients are for atoms at rest. Vzz is the tensor's principal value of largest size. A coupling is the size of eQVzz/h, for the isotope's tabulated quadrupole moment Q (Stone, IAEA, INDC(NDS)-0833, 2021, and for Bi arXiv:2503.19488). A site's number counts its element's sites in the structure's order. The gradients are calculated with harder PAW data than usual, which can change the gradients at elements other than Bi by about a tenth.", "Spin–orbit coupling is left out, which can move the gradients at and beside Ce and Bi. In our tests it moved some heavy elements' by next to nothing, and Bi's in Bi₂Se₃ by over half.", "The remaining notes are on the crystal's structure and ground state.", "r²SCAN leaves the 4f electron of trivalent Ce at the Fermi level, which can make an insulator a metal. A partly filled 4f shell has several states in r²SCAN, and a calculation can end in one that is up to 0.1 eV per atom above the lowest."], "caution": "The crystal's structure or ground state is in some doubt; see the notes after the results.", "values": {"sites": {"K": {"Vzz_1e21_V_per_m2": -1.48, "asymmetry": 0.24, "isotope": "39K", "quadrupole_coupling_size_MHz": 2.16, "highest_NQR_line_MHz": 1.09}, "Ce": {"Vzz_1e21_V_per_m2": 6.29, "asymmetry": 0.0}, "Bi": {"Vzz_1e21_V_per_m2": -4.29, "asymmetry": 0.75, "Vzz_axis": "at 57° to its shortest bond (to S)", "isotope": "209Bi", "quadrupole_coupling_size_MHz": 43.7, "highest_NQR_line_MHz": 6.95}, "S1": {"Vzz_1e21_V_per_m2": -0.75, "asymmetry": 0.0, "isotope": "33S", "quadrupole_coupling_size_MHz": 1.25, "highest_NQR_line_MHz": 0.627}, "S2": {"Vzz_1e21_V_per_m2": -6.01, "asymmetry": 0.11, "isotope": "33S", "quadrupole_coupling_size_MHz": 10.1, "highest_NQR_line_MHz": 5.05}}}, "structure": {"cell": {"a": 8.154, "c": 22.242}, "sites": [["K", "9d", 0.5, 0, 0.5], ["Ce", "3a", 0, 0, 0], ["Bi", "9e", 0.5, 0, 0], ["S", "6c", 0, 0, 0.2622], ["S", "18h", 0.1618, 0.8382, 0.0679]], "relaxed_in": "r²SCAN+rVV10", "starting_structure": "a calculated one from the Alexandria database"}, "ground_state": {"method": "r²SCAN+rVV10", "program": "dft", "energy_above_hull_meV_per_atom": 25, "magnetic_order": "none"}, "notes_on_the_results": {"notes": ["By Löwdin's projections, Bi's p orbital along the axis of Vzz holds 0.71 electrons, and the two across it 0.70 each on average. These counts move charge from anions to cations, so they compare only between sites with like neighbours, and to about 0.03 electron. In our tests an imbalance of under 0.2 electron followed the gradient poorly.", "The remaining notes are on the crystal's structure and ground state.", "Spin–orbit coupling narrows the gap in r²SCAN+rVV10 little, if at all. In our tests on such compounds of Pb, Bi or Po, that gap was typically 20 to 30% narrower than HSE06's, which may itself be too wide.", "Its Ce comes out tetravalent, with no moment, which is doubtful in a compound without N, O, F or Cl: in our tests Ce was trivalent in all 30 such compounds that had a gap and a measured structure, though most of their formulas ask for that. So the real crystal, if it exists, may have moments on Ce, and then a narrower gap or none, whatever the method's usual error."]}, "run_times": {"this_property": ["r²SCAN+rVV10 single point with electric field gradients (15 atoms, 98 k-points, 800 eV cutoff): 2.8 min on 4 vCPUs (AMD EPYC).", "r²SCAN+rVV10 single point (15 atoms, 98 k-points): 67 s on 4 vCPUs (Intel Xeon).", "Together these used 16 vCPU-minutes."]}}